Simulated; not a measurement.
{"material": "amorphous Be₀.₉Hf₀.₁O₁.₁ on GaN", "family": "amorphous insulators on GaN and silicon carbide", "design": {"channel": "GaN", "host": "Be", "guest": "Hf", "share": 0.1, "nitrogen": 0}, "what": "one periodic stack of amorphous Be₀.₉Hf₀.₁O₁.₁ and GaN(0001), with two interfaces", "formula": "Be63Ga120Hf7H18N120O86", "method": "Quenched from the melt with the learned potential PET-MAD, and partly relaxed in r²SCAN with the channel's inner planes held. The barriers use this stack's line-up, HSE06 edges for the channel, and dielectric-dependent PBE0 edges for the vibrating glass. The channel is two mirrored halves, whose backs are capped with hydrogen and face each other across a gap.", "check_against_measurements": {"summary": "Barriers for holes were compared with 18 photoemission values from three groups, mostly of simple oxides on GaN. A change of insulator within one group's values was 0.63 eV off, against 1.03 eV for predicting no change, but among the metal oxides alone it was hardly better than predicting no change. Barriers for electrons failed the same check (1.6 eV off, no better than no change), and oxynitrides, the interface's own dipole and the other properties are unchecked.", "properties": {"barrier for holes": {"bar": "missed, with an error in a change of 0.63 eV, where 0.5 was allowed and predicting no change gives 1.03", "least_change_taken_as_resolved": "0.65 eV"}}, "failed": {"barrier for electrons": "an error in a change of 1.63 eV, against a bar of 0.50 and 1.60 for predicting no change"}}, "known_limit": "Against 12 measured cases on GaN and SiC, ten of this method's conduction edges were within about 0.8 eV, as often high as low. MgO's was about 3 eV too low, and that of an oxide of Al and Ti 1.5 eV too high. So a change in the barrier for electrons between insulators was no better than predicting none.", "caveats": ["By our own rule, a cell is partly crystallised if its cations' strongest Bragg peak is over half a perfect crystal's. Glassy ones have 0.15 to 0.4 of it, and some lie between.", "The hybrid's gaps of these glasses can miss those of real films by about 2 eV either way. Silica's is 9.9 eV against a measured 8.9 (Afanas'ev and Stesmans, 2000), and MgO's barriers on GaN are 2.3 eV for holes and 0.1 for electrons, against a measured 1.2 and 2.8 (Supardan and colleagues, 2019)."], "quench_ps": 14.7, "partly_crystallised": false, "strongest_bragg_peak_of_the_cations": 0.219, "barriers_ev": {"electrons": 2.825, "holes": 1.683}, "r2scan_gap_at_one_k_point_ev": 2.379, "largest_force_left_ev_angstrom": 0.157, "structure_from_learned_potential": {"lattice_angstrom": [[9.567, 5.524, 0.0], [-9.567, 5.524, 0.0], [0.0, 0.0, 44.367]], "sites_fractional": [["Ga", 0.9958, 0.502, 0.6312], ["Ga", 0.1732, 0.8332, 0.632], ["Ga", 0.0123, 0.9984, 0.6334], ["Ga", 0.1591, 0.3244, 0.6303], ["Ga", 0.3401, 0.6704, 0.6342], ["Ga", 0.3369, 0.1819, 0.6345], ["Ga", 0.4901, 0.4882, 0.6365], ["Ga", 0.6709, 0.833, 0.6298], ["Ga", 0.5041, 0.0029, 0.6313], ["Ga", 0.668, 0.3313, 0.6319], ["Ga", 0.8311, 0.6684, 0.6289], ["Ga", 0.8324, 0.1615, 0.6321], ["N", 0.1705, 0.665, 0.6187], ["N", 0.3374, 0.0086, 0.6195], ["N", 0.1664, 0.1632, 0.6162], ["N", 0.3295, 0.4991, 0.6199], ["N", 0.5029, 0.8353, 0.6174], ["N", 0.5064, 0.3363, 0.6177], ["N", 0.661, 0.6629, 0.617], ["N", 0.8432, 0.0003, 0.6189], ["N", 0.6701, 0.165, 0.6171], ["N", 0.8306, 0.4997, 0.6166], ["N", 0.0057, 0.8313, 0.6174], ["N", 0.9945, 0.3334, 0.618], ["Ga", 0.1676, 0.6665, 0.5742], ["Ga", 0.334, 0.0025, 0.5747], ["Ga", 0.1669, 0.1656, 0.5733], ["Ga", 0.3342, 0.5006, 0.575], ["Ga", 0.4999, 0.8332, 0.5736], ["Ga", 0.5007, 0.3343, 0.5743], ["Ga", 0.6648, 0.665, 0.5737], ["Ga", 0.8356, 0.0004, 0.5741], ["Ga", 0.6672, 0.1667, 0.5735], ["Ga", 0.8324, 0.4994, 0.5732], ["Ga", 0.0011, 0.8336, 0.5736], ["Ga", 0.9991, 0.3334, 0.5738], ["N", 0.0, 0.5, 0.5594], ["N", 0.1667, 0.8333, 0.5594], ["N", 0.0, 0.0, 0.5594], ["N", 0.1667, 0.3333, 0.5594], ["N", 0.3333, 0.6667, 0.5594], ["N", 0.3333, 0.1667, 0.5594], ["N", 0.5, 0.5, 0.5594], ["N", 0.6667, 0.8333, 0.5594], ["N", 0.5, 0.0, 0.5594], ["N", 0.6667, 0.3333, 0.5594], ["N", 0.8333, 0.6667, 0.5594], ["N", 0.8333, 0.1667, 0.5594], ["Ga", 0.0, 0.5, 0.5153], ["Ga", 0.1667, 0.8333, 0.5153], ["Ga", 0.0, 0.0, 0.5153], ["Ga", 0.1667, 0.3333, 0.5153], ["Ga", 0.3333, 0.6667, 0.5153], ["Ga", 0.3333, 0.1667, 0.5153], ["Ga", 0.5, 0.5, 0.5153], ["Ga", 0.6667, 0.8333, 0.5153], ["Ga", 0.5, 0.0, 0.5153], ["Ga", 0.6667, 0.3333, 0.5153], ["Ga", 0.8333, 0.6667, 0.5153], ["Ga", 0.8333, 0.1667, 0.5153], ["N", 0.1667, 0.6667, 0.5009], ["N", 0.3333, 1.0, 0.5009], ["N", 0.1667, 0.1667, 0.5009], ["N", 0.3333, 0.5, 0.5009], ["N", 0.5, 0.8333, 0.5009], ["N", 0.5, 0.3333, 0.5009], ["N", 0.6667, 0.6667, 0.5009], ["N", 0.8333, 1.0, 0.5009], ["N", 0.6667, 0.1667, 0.5009], ["N", 0.8333, 0.5, 0.5009], ["N", 0.0, 0.8333, 0.5009], ["N", 1.0, 0.3333, 0.5009], ["Ga", 0.1667, 0.6667, 0.4568], ["Ga", 0.3333, 1.0, 0.4568], ["Ga", 0.1667, 0.1667, 0.4568], ["Ga", 0.3333, 0.5, 0.4568], ["Ga", 0.5, 0.8333, 0.4568], ["Ga", 0.5, 0.3333, 0.4568], ["Ga", 0.6667, 0.6667, 0.4568], ["Ga", 0.8333, 1.0, 0.4568], ["Ga", 0.6667, 0.1667, 0.4568], ["Ga", 0.8333, 0.5, 0.4568], ["Ga", 0.0, 0.8333, 0.4568], ["Ga", 1.0, 0.3333, 0.4568], ["N", 0.0, 0.5, 0.4424], ["N", 0.1667, 0.8333, 0.4424], ["N", 0.0, 0.0, 0.4424], ["N", 0.1667, 0.3333, 0.4424], ["N", 0.3333, 0.6667, 0.4424], ["N", 0.3333, 0.1667, 0.4424], ["N", 0.5, 0.5, 0.4424], ["N", 0.6667, 0.8333, 0.4424], ["N", 0.5, 0.0, 0.4424], ["N", 0.6667, 0.3333, 0.4424], ["N", 0.8333, 0.6667, 0.4424], ["N", 0.8333, 0.1667, 0.4424], ["Ga", 0.0, 0.5, 0.3982], ["Ga", 0.1667, 0.8333, 0.3982], ["Ga", 0.0, 0.0, 0.3982], ["Ga", 0.1667, 0.3333, 0.3982], ["Ga", 0.3333, 0.6667, 0.3982], ["Ga", 0.3333, 0.1667, 0.3982], ["Ga", 0.5, 0.5, 0.3982], ["Ga", 0.6667, 0.8333, 0.3982], ["Ga", 0.5, 0.0, 0.3982], ["Ga", 0.6667, 0.3333, 0.3982], ["Ga", 0.8333, 0.6667, 0.3982], ["Ga", 0.8333, 0.1667, 0.3982], ["N", 0.1667, 0.6667, 0.3838], ["N", 0.3333, 1.0, 0.3838], ["N", 0.1667, 0.1667, 0.3838], ["N", 0.3333, 0.5, 0.3838], ["N", 0.5, 0.8333, 0.3838], ["N", 0.5, 0.3333, 0.3838], ["N", 0.6667, 0.6667, 0.3838], ["N", 0.8333, 1.0, 0.3838], ["N", 0.6667, 0.1667, 0.3838], ["N", 0.8333, 0.5, 0.3838], ["N", 0.0, 0.8333, 0.3838], ["N", 1.0, 0.3333, 0.3838], ["H", 0.3333, 1.0, 0.3608], ["H", 0.1667, 0.1667, 0.3608], ["H", 0.3333, 0.5, 0.3608], ["H", 0.5, 0.8333, 0.3608], ["H", 0.6667, 0.6667, 0.3608], ["H", 0.6667, 0.1667, 0.3608], ["H", 0.8333, 0.5, 0.3608], ["H", 0.0, 0.8333, 0.3608], ["H", 1.0, 0.3333, 0.3608], ["Ga", 0.9929, 0.489, 0.9993], ["Ga", 0.1683, 0.8289, 0.9999], ["Ga", 0.0082, 0.9946, 0.0001], ["Ga", 0.1687, 0.3233, 0.0031], ["Ga", 0.3286, 0.654, 0.9987], ["Ga", 0.3334, 0.1617, 0.0011], ["Ga", 0.5015, 0.4952, 0.0055], ["Ga", 0.6699, 0.833, 0.0], ["Ga", 0.4953, 0.9958, 0.9987], ["Ga", 0.6664, 0.3315, 0.9963], ["Ga", 0.8298, 0.6581, 0.0005], ["Ga", 0.8421, 0.1638, 0.9976], ["N", 0.1635, 0.6575, 0.0127], ["N", 0.3318, 0.9944, 0.0155], ["N", 0.1685, 0.1578, 0.0173], ["N", 0.332, 0.4943, 0.0159], ["N", 0.4967, 0.8276, 0.0126], ["N", 0.5023, 0.3261, 0.0153], ["N", 0.6706, 0.6694, 0.016], ["N", 0.8392, 0.9979, 0.0132], ["N", 0.6704, 0.1635, 0.0107], ["N", 0.8292, 0.4912, 0.0148], ["N", 0.9985, 0.8232, 0.0143], ["N", 0.0011, 0.3288, 0.0143], ["Ga", 0.1661, 0.6653, 0.0577], ["Ga", 0.333, 0.9993, 0.0587], ["Ga", 0.1671, 0.1651, 0.0597], ["Ga", 0.3327, 0.4998, 0.0594], ["Ga", 0.4993, 0.8327, 0.0576], ["Ga", 0.5007, 0.3311, 0.0589], ["Ga", 0.6686, 0.6685, 0.0593], ["Ga", 0.8347, 0.0003, 0.0579], ["Ga", 0.6675, 0.167, 0.0568], ["Ga", 0.8322, 0.4983, 0.0583], ["Ga", 0.9999, 0.832, 0.0582], ["Ga", 0.9995, 0.3327, 0.0584], ["N", 0.0, 0.5, 0.073], ["N", 0.1667, 0.8333, 0.073], ["N", 0.0, 0.0, 0.073], ["N", 0.1667, 0.3333, 0.073], ["N", 0.3333, 0.6667, 0.073], ["N", 0.3333, 0.1667, 0.073], ["N", 0.5, 0.5, 0.073], ["N", 0.6667, 0.8333, 0.073], ["N", 0.5, 0.0, 0.073], ["N", 0.6667, 0.3333, 0.073], ["N", 0.8333, 0.6667, 0.073], ["N", 0.8333, 0.1667, 0.073], ["Ga", 0.0, 0.5, 0.1171], ["Ga", 0.1667, 0.8333, 0.1171], ["Ga", 0.0, 0.0, 0.1171], ["Ga", 0.1667, 0.3333, 0.1171], ["Ga", 0.3333, 0.6667, 0.1171], ["Ga", 0.3333, 0.1667, 0.1171], ["Ga", 0.5, 0.5, 0.1171], ["Ga", 0.6667, 0.8333, 0.1171], ["Ga", 0.5, 0.0, 0.1171], ["Ga", 0.6667, 0.3333, 0.1171], ["Ga", 0.8333, 0.6667, 0.1171], ["Ga", 0.8333, 0.1667, 0.1171], ["N", 0.1667, 0.6667, 0.1315], ["N", 0.3333, 1.0, 0.1315], ["N", 0.1667, 0.1667, 0.1315], ["N", 0.3333, 0.5, 0.1315], ["N", 0.5, 0.8333, 0.1315], ["N", 0.5, 0.3333, 0.1315], ["N", 0.6667, 0.6667, 0.1315], ["N", 0.8333, 1.0, 0.1315], ["N", 0.6667, 0.1667, 0.1315], ["N", 0.8333, 0.5, 0.1315], ["N", 0.0, 0.8333, 0.1315], ["N", 1.0, 0.3333, 0.1315], ["Ga", 0.1667, 0.6667, 0.1756], ["Ga", 0.3333, 1.0, 0.1756], ["Ga", 0.1667, 0.1667, 0.1756], ["Ga", 0.3333, 0.5, 0.1756], ["Ga", 0.5, 0.8333, 0.1756], ["Ga", 0.5, 0.3333, 0.1756], ["Ga", 0.6667, 0.6667, 0.1756], ["Ga", 0.8333, 1.0, 0.1756], ["Ga", 0.6667, 0.1667, 0.1756], ["Ga", 0.8333, 0.5, 0.1756], ["Ga", 0.0, 0.8333, 0.1756], ["Ga", 1.0, 0.3333, 0.1756], ["N", 0.0, 0.5, 0.19], ["N", 0.1667, 0.8333, 0.19], ["N", 0.0, 0.0, 0.19], ["N", 0.1667, 0.3333, 0.19], ["N", 0.3333, 0.6667, 0.19], ["N", 0.3333, 0.1667, 0.19], ["N", 0.5, 0.5, 0.19], ["N", 0.6667, 0.8333, 0.19], ["N", 0.5, 0.0, 0.19], ["N", 0.6667, 0.3333, 0.19], ["N", 0.8333, 0.6667, 0.19], ["N", 0.8333, 0.1667, 0.19], ["Ga", 0.0, 0.5, 0.2342], ["Ga", 0.1667, 0.8333, 0.2342], ["Ga", 0.0, 0.0, 0.2342], ["Ga", 0.1667, 0.3333, 0.2342], ["Ga", 0.3333, 0.6667, 0.2342], ["Ga", 0.3333, 0.1667, 0.2342], ["Ga", 0.5, 0.5, 0.2342], ["Ga", 0.6667, 0.8333, 0.2342], ["Ga", 0.5, 0.0, 0.2342], ["Ga", 0.6667, 0.3333, 0.2342], ["Ga", 0.8333, 0.6667, 0.2342], ["Ga", 0.8333, 0.1667, 0.2342], ["N", 0.1667, 0.6667, 0.2486], ["N", 0.3333, 1.0, 0.2486], ["N", 0.1667, 0.1667, 0.2486], ["N", 0.3333, 0.5, 0.2486], ["N", 0.5, 0.8333, 0.2486], ["N", 0.5, 0.3333, 0.2486], ["N", 0.6667, 0.6667, 0.2486], ["N", 0.8333, 1.0, 0.2486], ["N", 0.6667, 0.1667, 0.2486], ["N", 0.8333, 0.5, 0.2486], ["N", 0.0, 0.8333, 0.2486], ["N", 1.0, 0.3333, 0.2486], ["H", 0.3333, 1.0, 0.2716], ["H", 0.1667, 0.1667, 0.2716], ["H", 0.3333, 0.5, 0.2716], ["H", 0.5, 0.8333, 0.2716], ["H", 0.6667, 0.6667, 0.2716], ["H", 0.6667, 0.1667, 0.2716], ["H", 0.8333, 0.5, 0.2716], ["H", 0.0, 0.8333, 0.2716], ["H", 1.0, 0.3333, 0.2716], ["Be", 0.6309, 0.2902, 0.8082], ["O", 0.609, 0.9012, 0.7182], ["Be", 0.4778, 0.1188, 0.7733], ["Be", 0.1856, 0.96, 0.6882], ["O", 0.5347, 0.5192, 0.9658], ["Be", 0.4821, 0.0925, 0.8831], ["Be", 0.1001, 0.9001, 0.9431], ["O", 0.7898, 0.5077, 0.7143], ["Be", 0.6523, 0.8665, 0.8898], ["Be", 0.0459, 0.2325, 0.9403], ["O", 0.2288, 0.1971, 0.8271], ["Be", 0.9011, 0.3173, 0.8311], ["O", 0.4519, 0.395, 0.8646], ["Be", 0.2332, 0.5189, 0.9262], ["Be", 0.5173, 0.9025, 0.7915], ["O", 0.9049, 0.4094, 0.8586], ["O", 0.03, 0.9902, 0.865], ["O", 0.7567, 0.2467, 0.8103], ["Be", 0.1685, 0.795, 0.731], ["O", 0.0363, 0.3266, 0.8189], ["O", 0.521, 0.3383, 0.7191], ["O", 0.7212, 0.8367, 0.7706], ["Hf", 0.7909, 0.2708, 0.7609], ["O", 0.6123, 0.2888, 0.7712], ["O", 0.0741, 0.3708, 0.9217], ["Be", 0.0475, 0.034, 0.7855], ["Be", 0.3167, 0.7433, 0.8284], ["O", 0.9149, 0.5803, 0.9105], ["Hf", 0.4762, 0.5036, 0.7175], ["Be", 0.7788, 0.6193, 0.7335], ["O", 0.2328, 0.6157, 0.9003], ["O", 0.743, 0.0055, 0.9063], ["O", 0.8384, 0.1156, 0.7628], ["O", 0.5041, 0.1725, 0.9124], ["Be", 0.492, 0.923, 0.7352], ["O", 0.6392, 0.3446, 0.9536], ["O", 0.812, 0.6156, 0.9597], ["O", 0.8434, 0.1474, 0.8548], ["Be", 0.7944, 0.5804, 0.8209], ["O", 0.3293, 0.0329, 0.8685], ["Be", 0.7002, 0.1129, 0.8345], ["Be", 0.5927, 0.4041, 0.8572], ["O", 0.2332, 0.8362, 0.8169], ["O", 0.1298, 0.1729, 0.9151], ["O", 0.3448, 0.8678, 0.7194], ["O", 0.0794, 0.1008, 0.754], ["Hf", 0.2832, 0.0508, 0.827], ["Be", 0.1513, 0.8291, 0.7885], ["Be", 0.7708, 0.5761, 0.8952], ["Be", 0.7699, 0.7369, 0.7847], ["O", 0.361, 0.1377, 0.7511], ["Be", 0.4669, 0.4573, 0.8964], ["Hf", 0.022, 0.153, 0.8414], ["Be", 0.3774, 0.7678, 0.89], ["O", 0.5471, 0.5645, 0.6748], ["Be", 0.1894, 0.3317, 0.9003], ["Be", 0.8572, 0.567, 0.6838], ["Be", 0.9392, 0.6122, 0.7769], ["Be", 0.3277, 0.89, 0.9412], ["Be", 0.228, 0.3039, 0.6836], ["O", 0.9576, 0.5136, 0.6718], ["Be", 0.1711, 0.451, 0.8339], ["O", 0.409, 0.7444, 0.798], ["O", 0.4671, 0.1415, 0.8098], ["O", 0.6629, 0.2951, 0.6723], ["O", 0.6684, 0.4261, 0.8266], ["Be", 0.5683, 0.8477, 0.8405], ["O", 0.2183, 0.8409, 0.6733], ["O", 0.3753, 0.7145, 0.6759], ["O", 0.105, 0.9124, 0.9082], ["O", 0.6903, 0.2207, 0.7208], ["O", 0.3339, 0.8726, 0.9072], ["Be", 0.1855, 0.0386, 0.751], ["O", 0.5116, 0.7661, 0.9044], ["Be", 0.7651, 0.3293, 0.8767], ["Be", 0.6526, 0.2943, 0.9189], ["O", 0.4588, 0.0079, 0.9585], ["Be", 0.9899, 0.826, 0.8763], ["O", 0.7508, 0.6949, 0.818], ["O", 0.1587, 0.2712, 0.9643], ["O", 0.344, 0.4616, 0.9137], ["O", 0.175, 0.3347, 0.8654], ["O", 0.9547, 0.6354, 0.8126], ["O", 0.6929, 0.6864, 0.72], ["O", 0.5277, 0.998, 0.6742], ["Be", 0.3138, 0.3564, 0.8443], ["Be", 0.7567, 0.1315, 0.887], ["O", 0.069, 0.9861, 0.673], ["O", 0.473, 0.6586, 0.7417], ["O", 0.675, 0.8264, 0.8583], ["O", 0.8069, 0.1399, 0.6765], ["Be", 0.0947, 0.0408, 0.8965], ["Hf", 0.3686, 0.5555, 0.7805], ["Be", 0.152, 0.4052, 0.7299], ["Be", 0.6361, 0.7827, 0.7395], ["Be", 0.7578, 0.0012, 0.9401], ["O", 0.7902, 0.2738, 0.9097], ["Be", 0.405, 0.1807, 0.7169], ["O", 0.0934, 0.7609, 0.8661], ["O", 0.8258, 0.6779, 0.6705], ["O", 0.4243, 0.8096, 0.8545], ["Be", 0.5323, 0.8428, 0.6848], ["O", 0.9401, 0.4517, 0.9585], ["O", 0.9309, 0.0209, 0.8059], ["Be", 0.6696, 0.3501, 0.7065], ["O", 0.1173, 0.9166, 0.7228], ["O", 0.1448, 0.9662, 0.7867], ["Be", 0.0949, 0.6988, 0.8311], ["O", 0.0055, 0.3548, 0.7141], ["O", 0.1891, 0.496, 0.7588], ["Hf", 0.5121, 0.6525, 0.938], ["O", 0.6787, 0.8411, 0.6724], ["O", 0.937, 0.4726, 0.7632], ["Be", 0.3798, 0.9652, 0.6886], ["O", 0.6849, 0.4081, 0.8851], ["O", 0.3409, 0.3083, 0.6639], ["Hf", 0.0545, 0.5708, 0.8821], ["O", 0.2648, 0.3872, 0.7134], ["O", 0.1792, 0.832, 0.9579], ["O", 0.0574, 0.9954, 0.9601], ["Be", 0.0184, 0.4951, 0.7011], ["Be", 0.6746, 0.1664, 0.6864], ["Be", 0.8969, 0.5544, 0.9444], ["O", 0.3295, 0.6204, 0.9568], ["O", 0.4531, 0.4347, 0.7639], ["O", 0.3184, 0.4734, 0.8215], ["O", 0.616, 0.5542, 0.9142], ["Be", 0.935, 0.0789, 0.7438], ["O", 0.8736, 0.1573, 0.9543], ["Be", 0.914, 0.3283, 0.9344], ["O", 0.1668, 0.5992, 0.8386], ["Be", 0.7832, 0.9838, 0.7887], ["O", 0.1159, 0.7253, 0.7634], ["Be", 0.228, 0.8975, 0.8886], ["Be", 0.4526, 0.1446, 0.9449], ["O", 0.1309, 0.6336, 0.7157], ["O", 0.6699, 0.8488, 0.9574], ["O", 0.832, 0.6597, 0.7654], ["Be", 0.7584, 0.977, 0.6958], ["O", 0.0857, 0.2613, 0.6695], ["O", 0.5097, 0.9949, 0.7661], ["Be", 0.6481, 0.5012, 0.9484], ["Be", 0.099, 0.5741, 0.7532], ["Be", 0.0058, 0.9618, 0.7048], ["O", 0.6433, 0.9679, 0.8144], ["Be", 0.7533, 0.7509, 0.8498], ["Be", 0.9618, 0.2431, 0.6884], ["O", 0.3323, 0.1635, 0.959], ["O", 0.8306, 0.7105, 0.8741], ["Be", 0.4934, 0.3191, 0.7567], ["O", 0.8963, 0.0059, 0.7125], ["Be", 0.6965, 0.6958, 0.6832], ["Be", 0.1891, 0.1568, 0.9498], ["O", 0.3446, 0.0851, 0.6902], ["O", 0.6302, 0.1402, 0.8659], ["Be", 0.2645, 0.7371, 0.6944]]}, "structure_after_r2scan": {"lattice_angstrom": [[9.567, 5.524, 0.0], [-9.567, 5.524, 0.0], [0.0, 0.0, 44.367]], "sites_fractional": [["Ga", 0.9951, 0.5063, 0.6313], ["Ga", 0.1727, 0.8375, 0.6321], ["Ga", 0.0111, 0.0019, 0.6332], ["Ga", 0.1594, 0.3287, 0.6306], ["Ga", 0.3397, 0.6746, 0.6343], ["Ga", 0.3362, 0.1868, 0.6353], ["Ga", 0.4896, 0.4931, 0.6363], ["Ga", 0.6703, 0.8371, 0.63], ["Ga", 0.5035, 0.007, 0.6313], ["Ga", 0.6677, 0.3351, 0.6319], ["Ga", 0.8305, 0.6726, 0.6289], ["Ga", 0.8325, 0.1657, 0.6324], ["N", 0.1703, 0.6692, 0.6189], ["N", 0.3371, 0.0127, 0.6196], ["N", 0.1662, 0.1671, 0.6164], ["N", 0.3291, 0.5033, 0.6196], ["N", 0.5027, 0.8392, 0.6176], ["N", 0.5055, 0.3396, 0.6179], ["N", 0.6608, 0.6675, 0.6169], ["N", 0.8425, 0.0042, 0.619], ["N", 0.6702, 0.1688, 0.6173], ["N", 0.83, 0.5037, 0.6167], ["N", 0.0055, 0.8349, 0.6173], ["N", 0.994, 0.3374, 0.6181], ["Ga", 0.1677, 0.667, 0.5743], ["Ga", 0.334, 0.0032, 0.5748], ["Ga", 0.1671, 0.1661, 0.5735], ["Ga", 0.334, 0.5012, 0.575], ["Ga", 0.4999, 0.8337, 0.5737], ["Ga", 0.5005, 0.3345, 0.5744], ["Ga", 0.6648, 0.6657, 0.5737], ["Ga", 0.8356, 0.001, 0.5742], ["Ga", 0.6673, 0.1672, 0.5736], ["Ga", 0.8322, 0.4999, 0.5733], ["Ga", 0.0011, 0.834, 0.5736], ["Ga", 0.9989, 0.3338, 0.5739], ["N", 0.0, 0.5, 0.5594], ["N", 0.1667, 0.8333, 0.5594], ["N", 0.0, 0.0, 0.5594], ["N", 0.1667, 0.3333, 0.5594], ["N", 0.3333, 0.6667, 0.5594], ["N", 0.3333, 0.1667, 0.5594], ["N", 0.5, 0.5, 0.5594], ["N", 0.6667, 0.8333, 0.5594], ["N", 0.5, 0.0, 0.5594], ["N", 0.6667, 0.3333, 0.5594], ["N", 0.8333, 0.6667, 0.5594], ["N", 0.8333, 0.1667, 0.5594], ["Ga", 0.0, 0.5, 0.5153], ["Ga", 0.1667, 0.8333, 0.5153], ["Ga", 0.0, 0.0, 0.5153], ["Ga", 0.1667, 0.3333, 0.5153], ["Ga", 0.3333, 0.6667, 0.5153], ["Ga", 0.3333, 0.1667, 0.5153], ["Ga", 0.5, 0.5, 0.5153], ["Ga", 0.6667, 0.8333, 0.5153], ["Ga", 0.5, 0.0, 0.5153], ["Ga", 0.6667, 0.3333, 0.5153], ["Ga", 0.8333, 0.6667, 0.5153], ["Ga", 0.8333, 0.1667, 0.5153], ["N", 0.1667, 0.6667, 0.5009], ["N", 0.3333, 1.0, 0.5009], ["N", 0.1667, 0.1667, 0.5009], ["N", 0.3333, 0.5, 0.5009], ["N", 0.5, 0.8333, 0.5009], ["N", 0.5, 0.3333, 0.5009], ["N", 0.6667, 0.6667, 0.5009], ["N", 0.8333, 1.0, 0.5009], ["N", 0.6667, 0.1667, 0.5009], ["N", 0.8333, 0.5, 0.5009], ["N", 0.0, 0.8333, 0.5009], ["N", 1.0, 0.3333, 0.5009], ["Ga", 0.1667, 0.6667, 0.4568], ["Ga", 0.3333, 1.0, 0.4568], ["Ga", 0.1667, 0.1667, 0.4568], ["Ga", 0.3333, 0.5, 0.4568], ["Ga", 0.5, 0.8333, 0.4568], ["Ga", 0.5, 0.3333, 0.4568], ["Ga", 0.6667, 0.6667, 0.4568], ["Ga", 0.8333, 1.0, 0.4568], ["Ga", 0.6667, 0.1667, 0.4568], ["Ga", 0.8333, 0.5, 0.4568], ["Ga", 0.0, 0.8333, 0.4568], ["Ga", 1.0, 0.3333, 0.4568], ["N", 0.0, 0.5, 0.4424], ["N", 0.1667, 0.8333, 0.4424], ["N", 0.0, 0.0, 0.4424], ["N", 0.1667, 0.3333, 0.4424], ["N", 0.3333, 0.6667, 0.4424], ["N", 0.3333, 0.1667, 0.4424], ["N", 0.5, 0.5, 0.4424], ["N", 0.6667, 0.8333, 0.4424], ["N", 0.5, 0.0, 0.4424], ["N", 0.6667, 0.3333, 0.4424], ["N", 0.8333, 0.6667, 0.4424], ["N", 0.8333, 0.1667, 0.4424], ["Ga", 0.0, 0.5, 0.3982], ["Ga", 0.1667, 0.8333, 0.3982], ["Ga", 0.0, 0.0, 0.3982], ["Ga", 0.1667, 0.3333, 0.3982], ["Ga", 0.3333, 0.6667, 0.3982], ["Ga", 0.3333, 0.1667, 0.3982], ["Ga", 0.5, 0.5, 0.3982], ["Ga", 0.6667, 0.8333, 0.3982], ["Ga", 0.5, 0.0, 0.3982], ["Ga", 0.6667, 0.3333, 0.3982], ["Ga", 0.8333, 0.6667, 0.3982], ["Ga", 0.8333, 0.1667, 0.3982], ["N", 0.1667, 0.6667, 0.3838], ["N", 0.3333, 1.0, 0.3838], ["N", 0.1667, 0.1667, 0.3838], ["N", 0.3333, 0.5, 0.3838], ["N", 0.5, 0.8333, 0.3838], ["N", 0.5, 0.3333, 0.3838], ["N", 0.6667, 0.6667, 0.3838], ["N", 0.8333, 1.0, 0.3838], ["N", 0.6667, 0.1667, 0.3838], ["N", 0.8333, 0.5, 0.3838], ["N", 0.0, 0.8333, 0.3838], ["N", 1.0, 0.3333, 0.3838], ["H", 0.3333, 1.0, 0.3608], ["H", 0.1667, 0.1667, 0.3608], ["H", 0.3333, 0.5, 0.3608], ["H", 0.5, 0.8333, 0.3608], ["H", 0.6667, 0.6667, 0.3608], ["H", 0.6667, 0.1667, 0.3608], ["H", 0.8333, 0.5, 0.3608], ["H", 0.0, 0.8333, 0.3608], ["H", 1.0, 0.3333, 0.3608], ["Ga", 0.9916, 0.4914, 0.9994], ["Ga", 0.1641, 0.8286, 0.9999], ["Ga", 0.005, 0.9953, 0.001], ["Ga", 0.1665, 0.3244, 0.0038], ["Ga", 0.3262, 0.6551, 0.9987], ["Ga", 0.3308, 0.162, 0.0012], ["Ga", 0.5005, 0.4982, 0.0051], ["Ga", 0.6696, 0.8357, 0.0], ["Ga", 0.4899, 0.9927, 0.998], ["Ga", 0.6643, 0.3343, 0.9964], ["Ga", 0.8294, 0.6612, 0.0001], ["Ga", 0.8401, 0.166, 0.9979], ["N", 0.1623, 0.659, 0.0129], ["N", 0.3293, 0.9944, 0.0153], ["N", 0.1672, 0.1585, 0.0176], ["N", 0.3308, 0.496, 0.0158], ["N", 0.4952, 0.8277, 0.0125], ["N", 0.4998, 0.328, 0.0149], ["N", 0.6707, 0.672, 0.016], ["N", 0.8375, 0.0004, 0.0137], ["N", 0.6658, 0.1632, 0.0099], ["N", 0.8277, 0.4936, 0.0147], ["N", 0.997, 0.8246, 0.0147], ["N", 0.9991, 0.3307, 0.0145], ["Ga", 0.166, 0.6656, 0.0578], ["Ga", 0.3326, 0.9993, 0.0586], ["Ga", 0.167, 0.1651, 0.06], ["Ga", 0.3327, 0.5002, 0.0594], ["Ga", 0.499, 0.8327, 0.0575], ["Ga", 0.5004, 0.3315, 0.0587], ["Ga", 0.6689, 0.6689, 0.0592], ["Ga", 0.8343, 0.0005, 0.0581], ["Ga", 0.6665, 0.1668, 0.0566], ["Ga", 0.8321, 0.499, 0.0582], ["Ga", 0.9996, 0.8319, 0.0585], ["Ga", 0.9992, 0.3331, 0.0585], ["N", 0.0, 0.5, 0.073], ["N", 0.1667, 0.8333, 0.073], ["N", 0.0, 0.0, 0.073], ["N", 0.1667, 0.3333, 0.073], ["N", 0.3333, 0.6667, 0.073], ["N", 0.3333, 0.1667, 0.073], ["N", 0.5, 0.5, 0.073], ["N", 0.6667, 0.8333, 0.073], ["N", 0.5, 0.0, 0.073], ["N", 0.6667, 0.3333, 0.073], ["N", 0.8333, 0.6667, 0.073], ["N", 0.8333, 0.1667, 0.073], ["Ga", 0.0, 0.5, 0.1171], ["Ga", 0.1667, 0.8333, 0.1171], ["Ga", 0.0, 0.0, 0.1171], ["Ga", 0.1667, 0.3333, 0.1171], ["Ga", 0.3333, 0.6667, 0.1171], ["Ga", 0.3333, 0.1667, 0.1171], ["Ga", 0.5, 0.5, 0.1171], ["Ga", 0.6667, 0.8333, 0.1171], ["Ga", 0.5, 0.0, 0.1171], ["Ga", 0.6667, 0.3333, 0.1171], ["Ga", 0.8333, 0.6667, 0.1171], ["Ga", 0.8333, 0.1667, 0.1171], ["N", 0.1667, 0.6667, 0.1315], ["N", 0.3333, 1.0, 0.1315], ["N", 0.1667, 0.1667, 0.1315], ["N", 0.3333, 0.5, 0.1315], ["N", 0.5, 0.8333, 0.1315], ["N", 0.5, 0.3333, 0.1315], ["N", 0.6667, 0.6667, 0.1315], ["N", 0.8333, 1.0, 0.1315], ["N", 0.6667, 0.1667, 0.1315], ["N", 0.8333, 0.5, 0.1315], ["N", 0.0, 0.8333, 0.1315], ["N", 1.0, 0.3333, 0.1315], ["Ga", 0.1667, 0.6667, 0.1756], ["Ga", 0.3333, 1.0, 0.1756], ["Ga", 0.1667, 0.1667, 0.1756], ["Ga", 0.3333, 0.5, 0.1756], ["Ga", 0.5, 0.8333, 0.1756], ["Ga", 0.5, 0.3333, 0.1756], ["Ga", 0.6667, 0.6667, 0.1756], ["Ga", 0.8333, 1.0, 0.1756], ["Ga", 0.6667, 0.1667, 0.1756], ["Ga", 0.8333, 0.5, 0.1756], ["Ga", 0.0, 0.8333, 0.1756], ["Ga", 1.0, 0.3333, 0.1756], ["N", 0.0, 0.5, 0.19], ["N", 0.1667, 0.8333, 0.19], ["N", 0.0, 0.0, 0.19], ["N", 0.1667, 0.3333, 0.19], ["N", 0.3333, 0.6667, 0.19], ["N", 0.3333, 0.1667, 0.19], ["N", 0.5, 0.5, 0.19], ["N", 0.6667, 0.8333, 0.19], ["N", 0.5, 0.0, 0.19], ["N", 0.6667, 0.3333, 0.19], ["N", 0.8333, 0.6667, 0.19], ["N", 0.8333, 0.1667, 0.19], ["Ga", 0.0, 0.5, 0.2342], ["Ga", 0.1667, 0.8333, 0.2342], ["Ga", 0.0, 0.0, 0.2342], ["Ga", 0.1667, 0.3333, 0.2342], ["Ga", 0.3333, 0.6667, 0.2342], ["Ga", 0.3333, 0.1667, 0.2342], ["Ga", 0.5, 0.5, 0.2342], ["Ga", 0.6667, 0.8333, 0.2342], ["Ga", 0.5, 0.0, 0.2342], ["Ga", 0.6667, 0.3333, 0.2342], ["Ga", 0.8333, 0.6667, 0.2342], ["Ga", 0.8333, 0.1667, 0.2342], ["N", 0.1667, 0.6667, 0.2486], ["N", 0.3333, 1.0, 0.2486], ["N", 0.1667, 0.1667, 0.2486], ["N", 0.3333, 0.5, 0.2486], ["N", 0.5, 0.8333, 0.2486], ["N", 0.5, 0.3333, 0.2486], ["N", 0.6667, 0.6667, 0.2486], ["N", 0.8333, 1.0, 0.2486], ["N", 0.6667, 0.1667, 0.2486], ["N", 0.8333, 0.5, 0.2486], ["N", 0.0, 0.8333, 0.2486], ["N", 1.0, 0.3333, 0.2486], ["H", 0.3333, 1.0, 0.2716], ["H", 0.1667, 0.1667, 0.2716], ["H", 0.3333, 0.5, 0.2716], ["H", 0.5, 0.8333, 0.2716], ["H", 0.6667, 0.6667, 0.2716], ["H", 0.6667, 0.1667, 0.2716], ["H", 0.8333, 0.5, 0.2716], ["H", 0.0, 0.8333, 0.2716], ["H", 1.0, 0.3333, 0.2716], ["Be", 0.6242, 0.3028, 0.8078], ["O", 0.6076, 0.9131, 0.7184], ["Be", 0.4723, 0.1323, 0.7728], ["Be", 0.1835, 0.9696, 0.688], ["O", 0.5368, 0.5335, 0.9657], ["Be", 0.4721, 0.097, 0.8825], ["Be", 0.0823, 0.8943, 0.9435], ["O", 0.7906, 0.5205, 0.7142], ["Be", 0.6479, 0.8845, 0.89], ["Be", 0.0429, 0.2368, 0.9414], ["O", 0.1839, 0.1747, 0.8179], ["Be", 0.8856, 0.3205, 0.8357], ["O", 0.4544, 0.4245, 0.8634], ["Be", 0.2295, 0.5174, 0.925], ["Be", 0.5136, 0.9158, 0.791], ["O", 0.9129, 0.4319, 0.8618], ["O", 0.0141, 0.9982, 0.8664], ["O", 0.7451, 0.2576, 0.812], ["Be", 0.166, 0.8062, 0.7307], ["O", 0.0227, 0.3382, 0.8207], ["O", 0.5212, 0.3508, 0.7186], ["O", 0.714, 0.8471, 0.7703], ["Hf", 0.7869, 0.2804, 0.7622], ["O", 0.6081, 0.2994, 0.7709], ["O", 0.0712, 0.3722, 0.9223], ["Be", 0.0739, 0.0819, 0.7901], ["Be", 0.3119, 0.7571, 0.8265], ["O", 0.9105, 0.5693, 0.9089], ["Hf", 0.4741, 0.5145, 0.7167], ["Be", 0.776, 0.6308, 0.7333], ["O", 0.2362, 0.6108, 0.8975], ["O", 0.7391, 0.0217, 0.9067], ["O", 0.8362, 0.1275, 0.763], ["O", 0.4976, 0.1677, 0.9141], ["Be", 0.4912, 0.9369, 0.7351], ["O", 0.6458, 0.3614, 0.9542], ["O", 0.8172, 0.6285, 0.9585], ["O", 0.8348, 0.1681, 0.8553], ["Be", 0.7857, 0.5939, 0.819], ["O", 0.3178, 0.0459, 0.8689], ["Be", 0.684, 0.1191, 0.8352], ["Be", 0.5908, 0.4226, 0.8549], ["O", 0.2299, 0.8503, 0.8161], ["O", 0.1211, 0.1718, 0.9172], ["O", 0.3438, 0.8794, 0.7193], ["O", 0.0857, 0.1251, 0.7554], ["Hf", 0.2727, 0.0579, 0.8259], ["Be", 0.1557, 0.8455, 0.7865], ["Be", 0.7456, 0.5892, 0.8937], ["Be", 0.7679, 0.7529, 0.7845], ["O", 0.3595, 0.1518, 0.7502], ["Be", 0.465, 0.4684, 0.8968], ["Hf", 0.0096, 0.1603, 0.8417], ["Be", 0.3724, 0.7706, 0.8887], ["O", 0.5453, 0.5745, 0.6743], ["Be", 0.187, 0.3255, 0.9015], ["Be", 0.8577, 0.5783, 0.6837], ["Be", 0.934, 0.6228, 0.7766], ["Be", 0.302, 0.8648, 0.9407], ["Be", 0.2262, 0.3129, 0.684], ["O", 0.9579, 0.5241, 0.6718], ["Be", 0.1541, 0.4754, 0.8259], ["O", 0.4031, 0.757, 0.7966], ["O", 0.4571, 0.1555, 0.8095], ["O", 0.6645, 0.3048, 0.6725], ["O", 0.659, 0.4418, 0.824], ["Be", 0.5627, 0.8638, 0.8408], ["O", 0.217, 0.8499, 0.6735], ["O", 0.3741, 0.7232, 0.676], ["O", 0.0918, 0.9151, 0.9087], ["O", 0.6914, 0.2327, 0.7212], ["O", 0.3037, 0.8582, 0.9062], ["Be", 0.1811, 0.0527, 0.7514], ["O", 0.5078, 0.7798, 0.9048], ["Be", 0.8089, 0.4125, 0.8877], ["Be", 0.6424, 0.281, 0.9241], ["O", 0.4357, 0.9847, 0.9577], ["Be", 0.9787, 0.8371, 0.8759], ["O", 0.7464, 0.7117, 0.818], ["O", 0.156, 0.2724, 0.9653], ["O", 0.3394, 0.4608, 0.9147], ["O", 0.1778, 0.3159, 0.867], ["O", 0.9454, 0.6456, 0.8121], ["O", 0.6899, 0.6969, 0.7197], ["O", 0.5262, 0.0057, 0.6742], ["Be", 0.3154, 0.4016, 0.8482], ["Be", 0.7393, 0.1437, 0.8863], ["O", 0.0654, 0.9927, 0.6729], ["O", 0.4674, 0.6694, 0.7405], ["O", 0.6707, 0.8442, 0.8586], ["O", 0.807, 0.149, 0.677], ["Be", 0.0798, 0.0434, 0.8977], ["Hf", 0.3707, 0.5701, 0.7796], ["Be", 0.1496, 0.4126, 0.7306], ["Be", 0.6319, 0.7937, 0.7391], ["Be", 0.7579, 0.012, 0.9401], ["O", 0.7819, 0.2864, 0.9113], ["Be", 0.4039, 0.1931, 0.7162], ["O", 0.0849, 0.7792, 0.8642], ["O", 0.8237, 0.6867, 0.6704], ["O", 0.4134, 0.8103, 0.8537], ["Be", 0.5312, 0.853, 0.6848], ["O", 0.9413, 0.4589, 0.9587], ["O", 0.924, 0.0327, 0.8057], ["Be", 0.671, 0.3617, 0.7067], ["O", 0.1154, 0.9285, 0.7226], ["O", 0.1455, 0.9763, 0.7847], ["Be", 0.0848, 0.7154, 0.8294], ["O", 0.006, 0.3659, 0.7143], ["O", 0.187, 0.506, 0.7595], ["Hf", 0.5096, 0.6659, 0.9382], ["O", 0.6782, 0.8507, 0.6726], ["O", 0.9337, 0.4829, 0.7633], ["Be", 0.3786, 0.9749, 0.6882], ["O", 0.6808, 0.431, 0.8825], ["O", 0.338, 0.3168, 0.6639], ["Hf", 0.07, 0.5989, 0.8801], ["O", 0.2632, 0.3973, 0.7136], ["O", 0.158, 0.82, 0.9577], ["O", 0.0464, 0.9932, 0.9609], ["Be", 0.0171, 0.5049, 0.7013], ["Be", 0.6773, 0.1784, 0.687], ["Be", 0.8963, 0.5588, 0.9438], ["O", 0.3239, 0.6288, 0.9562], ["O", 0.4553, 0.4499, 0.7638], ["O", 0.3015, 0.4862, 0.8213], ["O", 0.6121, 0.5685, 0.9143], ["Be", 0.9384, 0.0912, 0.7452], ["O", 0.8721, 0.1636, 0.9548], ["Be", 0.915, 0.3372, 0.9346], ["O", 0.1587, 0.6165, 0.8356], ["Be", 0.7816, 0.9949, 0.7882], ["O", 0.1135, 0.7349, 0.763], ["Be", 0.2154, 0.9078, 0.8878], ["Be", 0.4208, 0.1119, 0.9437], ["O", 0.1304, 0.6432, 0.7157], ["O", 0.6694, 0.8586, 0.9574], ["O", 0.8257, 0.6698, 0.7654], ["Be", 0.7589, 0.9862, 0.6967], ["O", 0.0845, 0.2699, 0.6699], ["O", 0.5069, 0.0094, 0.7659], ["Be", 0.6506, 0.5142, 0.9486], ["Be", 0.0958, 0.5836, 0.7532], ["Be", 0.0034, 0.9694, 0.7049], ["O", 0.6351, 0.9785, 0.8143], ["Be", 0.7482, 0.7686, 0.8495], ["Be", 0.9615, 0.2533, 0.6889], ["O", 0.3207, 0.1531, 0.9591], ["O", 0.8209, 0.7251, 0.8748], ["Be", 0.4936, 0.3332, 0.7561], ["O", 0.8963, 0.0146, 0.7138], ["Be", 0.6948, 0.7055, 0.683], ["Be", 0.1784, 0.1524, 0.9509], ["O", 0.3441, 0.096, 0.6893], ["O", 0.6003, 0.1078, 0.8663], ["Be", 0.264, 0.7464, 0.6947]]}, "definitions": "The barrier for holes is the channel's valence edge less the insulator's, and that for electrons is the insulator's conduction edge less the channel's. By our own rule, the glass's valence edge passes over one filled level for every 20 anions, which in oxides usually puts it 0.2 to 0.7 eV under the highest, and with nitrogen can put it further. Its conduction edge passes over up to as many empty levels that are spread over fewer than ten atoms.", "run_times": ["r²SCAN and HSE06 on the channel's crystal (4 atoms): 11 s on 16 vCPUs (Intel Xeon).", "melt, quench and vibrations of the glass with PET-MAD, 6 runs (141 atoms): 4,063 to 6,472 s each on 4 vCPUs (AMD EPYC).", "r²SCAN relaxation of the glass in the DFT code, 6 runs (141 atoms): 141 to 442 s each on 16 vCPUs (AMD EPYC, Intel Xeon).", "levels of the glass in the DFT code, once with HSE06 and twice with dielectric-dependent PBE0, 6 runs (141 atoms): 190 to 374 s each on 16 vCPUs (AMD EPYC).", "melt and quench of the insulator on the channel with PET-MAD, 10 runs (324 atoms): 1,219 to 5,759 s each on 16 vCPUs (AMD EPYC, Intel Xeon).", "r²SCAN relaxation of the stack in the DFT code, 10 runs (414 atoms): 370 to 693 s each on 16 vCPUs (AMD EPYC, Intel Xeon)."]}